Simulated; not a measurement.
{"defect": "a vacancy of Si", "place": "3.5 Å into the Si from interface 2, Si(001) under Si₂N₂O", "stack": "Si₂N₂O on Si(001)", "series": ["the Si vacancy in a stack of Si₂N₂O on Si(001), by its depth at interface 2, Si(001) under Si₂N₂O"], "model": "The clean cell has 244 atoms and is 11.5 × 11.5 Å in the plane. It repeats 18 Å of Si and 10 Å of amorphous Si₂N₂O, with no vacuum. In the plane the Si has r²SCAN's lattice constant (a = 5.444 Å). The film is one small, fully bonded network of about 2.9 g/cm³, which stands in for the glass. The channel's atoms with one, two and three bonds to O or N number 2, 6 and 1 at interface 1, and 2, 6 and 1 at interface 2. The cell is one of 48 networks that were annealed by switching bonds under a model of springs, with eight H atoms on chosen sorts of site. The learned potential PET-MAD relaxed the lowest, and r²SCAN chose among eight for a low energy, a clean gap, a small field in the channel and a usual density. The first choice broke bonds as it aged, and this is a later one. The cell was aged until 47 anneals and pushes with PET-MAD proposed nothing that r²SCAN put 0.01 eV lower. r²SCAN then relaxed its atoms and its period. A real interface has many local structures, and this is only one.", "method": "Plane-wave PAW DFT in our DFT code, with waves that fade out about a cutoff of 510 eV and end at 561, the one k-point (¼, ¼, ¼) and 0.01 eV of Gaussian smearing. The meta-GGA r²SCAN and the screened hybrid HSE06 each relaxed all the atoms, at a fixed lattice. The learned potential PET-MAD, which knows no charge, relaxed 126 starts near this site and proposed 30 forms. Rough neutral single points, and then the relaxed states' orbitals, suggested which charges could be stable with the Fermi level between about -0.2 and 1.4 eV on HSE06's scale below. No charge past ±4 was tried, nor past ±2 in a cell that differs from the clean one only by an O atom or an added H. r²SCAN relaxed the likeliest forms, and some that were built by rule, with the charge +2, +1, 0, −1, −2, −3 or −4. In each charge that it held, it also relaxed any new form among the lowest two that another learned potential found from those forms and 32 or more distortions. That search had two rounds, whose starts and forms are counted together, repeats included. The second had more and other distortions, and handed up to twice as many forms to r²SCAN. HSE06 relaxed the lowest of them and further starts, with the charge +2, +1, 0, −1 or −2. Each charge's lowest state was then solved again, in every functional, with a free spin and a search for lower electronic states. A charge counts only if it stays at the defect. Its periodic images are removed by this study's own solution of Komsa and Pasquarello's model, with a Gaussian charge and a fitted dipole between layers of calculated permittivity, lined up at the far atoms. As a check, HSE06 relaxed each state again in a cell of twice the area, without that search. A layer's band edges are calculated apart, in the same functional on a k-mesh, and lined up by the potential at its inner atoms. They are the bulk material's, and lack a thin layer's confinement, though a monolayer's are those of the lone sheet. A crystal's have r²SCAN's shift from spin–orbit coupling, which nothing else has, and a glass's lie in the tails of its bands. No energy has vibrations or temperature.", "known_errors": "Against 10 measured levels of dangling bonds at Si and SiC under SiO₂, HSE06 was 0.58 eV off on average (28% of the gap). That failed our check, as it did no better between like cases than predicting no change. On Si its +1/0 levels were on average 0.31 eV too low (28%), and its 0/−1 levels 0.13 eV too high (12%). On SiC those of a C adatom over a second-layer C, which may not be the measured centre, were 2.01 eV too high (62%). Against 46 measured levels of main-group defects in bulk crystals, placed in the middle of such stacks' channels, HSE06 gave a value for 43, and was 0.13 eV off on average (7% of the gap). That missed our marks, but beat predicting no change between like cases. Against 24 measured levels of transition metals placed likewise, HSE06 was 0.18 eV off on average (13% of the gap). That passed our check. Against 9 measured levels in insulators, which are less surely assigned, HSE06 gave a value for 7, and was 0.54 eV off on average (8% of the insulator's calculated gap), mostly too low. That missed our marks, but beat predicting no change between like cases. Against 36 measured valence offsets at insulators, HSE06 was 0.73 eV off on average (36% of their size), mostly too low. That missed our marks, but beat predicting no change between like cases. HSE06's isotropic hyperfine couplings were a median of 22% from 9 measured ones. That missed our marks, but beat predicting no change between like cases. A 4×4 k-mesh moved r²SCAN's formation energies of seven defects by up to 0.03 eV (about 1%) in a stack on Si that is 12 Å wide, and a Si vacancy's by 0.18 eV (about 5%) in one of 11 Å. The search for forms had one round unless the method says two, and it can miss a lower one, above all in a glass. After one round, a harder search put some charge over 0.1 eV lower in r²SCAN in 18 of 70 random defects, by 0.55 eV on average (19% of those formation energies) and up to 1.3. After two, a third round did so in 8 of 50 others, by 0.47 eV on average (23% of those formation energies) and up to 1.0. A state with fewer than two unpaired electrons had our DFT code's light search for lower electronic states, and its standard one lowered none of 180 such states. In 139 defects, VASP's r²SCAN levels on the same structures differed by 0.02 eV on average (0.8% of the first layer's HSE06 gap).", "notes": ["In r²SCAN charge 0 lies 1.20 eV lower, by its relaxation alone, once the defect has moved to a site nearby, which isn't counted here.", "In HSE06 these atoms have left their sites in the clean stack, by up to 2.0 Å: in charge +2 and +1, Si15; in charge 0, −1 and −2, N135. The energies and levels of such a charge include that rearrangement.", "In charge +2, 0 and −1 the atoms ended in different forms in HSE06 and r²SCAN, so part of their difference is one of structure.", "In HSE06's charge +2 and +1 the defect's rebonding has left Si5 short of a bond, about 5 Å away and 0.4 Å into the Si from interface 2, Si(001) under Si₂N₂O. A carrier on such an atom counts as staying at the defect, but the place given and the model of the images don't follow it there. ", "A cell of twice the area moves HSE06's energy of charge 0 by -1.10 eV, so the values aren't converged to better than that.", "In a cell of twice the area, charge 0 relaxed to other bonds, which is part of its change there.", "At a level outside the gap of Si, one of the two charges would in time give its carrier to those bands. It stays at the defect here, since this thin cell's gap is wider or its own atoms hold it."], "conventions": "Edges, levels and orbitals count from each functional's own valence edge of Si, where that layer comes nearest to the defect. A formation energy has the Fermi level there, and exchanges atoms with Si. A solid element has its r²SCAN structure, a dense k-mesh, and no spin unless it's Cr, Mn, Fe, Co or Ni. Atoms keep their numbers in the clean stack. The near atoms' places count from the defect's centre, with z across the layers. Each is at its periodic image nearest that, so a bond may cross the cell's edge. An IAO charge is an atom's charge in our DFT code's intrinsic atomic orbitals. A distortion includes any shift of whole layers against each other, which so small a cell can exaggerate.", "band_edges_eV": {"r²SCAN": {"Si": {"valence": 0.0, "conduction": 0.76}, "amorphous Si₂N₂O": {"valence": -1.44, "conduction": 2.63}}, "G₀W₀ from HSE06, in the bulk crystal, on HSE06's scale, with no like correction to the defect's levels": {"known_error": "G₀W₀'s edges aren't shown to be better than the hybrids'. It has no vertex terms or vibrations, its gap of Si is 1.41 eV, or 26% over the 1.12 measured at room temperature, and a start from r²SCAN made seven crystals' gaps 6 to 15% narrower.", "Si": {"valence": -0.55, "conduction": 0.86}}}, "lowest held charges as the Fermi level rises through the gap of Si": {"r²SCAN": ["+1", "0", "−1", "−2"]}, "charge_transition_levels": [{"charges": "+2/+1", "against Si": {"under the valence edge": ["HSE06", "HISS", "TASK", "r²SCAN"]}}, {"charges": "+1/0", "eV": {"r²SCAN": 0.33}, "against Si": {"in the gap": ["HSE06", "HISS", "TASK", "r²SCAN"]}}, {"charges": "0/−1", "eV": {"r²SCAN": 0.47}, "against Si": {"in the gap": ["HSE06", "HISS", "TASK", "r²SCAN"]}}, {"charges": "−1/−2", "eV": {"r²SCAN": 0.75}, "against Si": {"in the gap": ["HSE06", "HISS", "TASK", "r²SCAN"]}}], "U = E(q+1) + E(q−1) − 2E(q), in eV, by q": {"+1": {"r²SCAN": 0.94}, "0": {"r²SCAN": 0.14}, "−1": {"r²SCAN": 0.27}}, "charge_states": [{"charge": "+2", "formation_energy_eV": {"r²SCAN": 2.84}, "higher_forms_without_the_electronic_search": {"r²SCAN": [{"eV_higher": 0.07, "net_spin_moment_mu_B": 0, "new_bonds_angstrom": {"Si1–Si6": 2.29, "Si1–Si218": 2.38, "Si11–N135": 1.79, "Si15–Si32": 2.49, "Si15–Si33": 2.44, "N135–Si194": 1.74}, "broken_bonds_angstrom": {"Si1–Si11": 2.94, "Si1–Si194": 2.84, "Si5–Si15": 4.43, "Si6–N135": 3.53, "N135–Si218": 3.29}}, {"eV_higher": 0.39, "net_spin_moment_mu_B": 0, "new_bonds_angstrom": {"Si1–Si6": 2.34, "Si1–Si218": 2.39, "Si11–N135": 1.78, "N135–Si194": 1.76}, "broken_bonds_angstrom": {"Si1–Si11": 3.02, "Si1–Si194": 2.94, "Si6–N135": 3.49, "N135–Si218": 3.23}}, {"eV_higher": 0.9, "net_spin_moment_mu_B": 0}]}}, {"charge": "+1", "formation_energy_eV": {"r²SCAN": 2.24}, "higher_forms_without_the_electronic_search": {"r²SCAN": [{"eV_higher": 0.23, "net_spin_moment_mu_B": 1, "new_bonds_angstrom": {"Si1–Si6": 2.29, "Si1–Si218": 2.37, "Si11–N135": 1.79, "Si15–Si32": 2.48, "Si15–Si33": 2.45, "N135–Si194": 1.74}, "broken_bonds_angstrom": {"Si1–Si11": 2.93, "Si1–Si194": 2.82, "Si5–Si15": 4.41, "Si6–N135": 3.53, "N135–Si218": 3.29}}, {"eV_higher": 0.38, "net_spin_moment_mu_B": 1, "new_bonds_angstrom": {"Si1–Si6": 2.3, "Si1–Si218": 2.38, "Si11–N135": 1.78, "Si13–Si32": 2.47, "Si15–Si32": 2.44, "Si15–Si33": 2.46, "N135–Si194": 1.74}, "broken_bonds_angstrom": {"Si1–Si11": 2.96, "Si1–Si194": 2.85, "Si5–Si15": 4.42, "Si6–N135": 3.5, "Si32–Si41": 3.26, "N135–Si218": 3.27}}, {"eV_higher": 0.46, "net_spin_moment_mu_B": 1, "new_bonds_angstrom": {"Si1–Si6": 2.32, "Si1–Si218": 2.39, "Si11–N135": 1.78, "Si13–Si32": 2.63, "N135–Si194": 1.75}, "broken_bonds_angstrom": {"Si1–Si11": 3.01, "Si1–Si194": 2.93, "Si6–N135": 3.51, "N135–Si218": 3.23}}, {"eV_higher": 0.69, "net_spin_moment_mu_B": 1, "new_bonds_angstrom": {"Si13–Si32": 2.55, "Si15–Si32": 2.4, "Si15–Si33": 2.44}, "broken_bonds_angstrom": {"Si5–Si15": 4.53, "Si32–Si41": 3.42}}, {"eV_higher": 1.1, "net_spin_moment_mu_B": 1, "new_bonds_angstrom": {"Si15–Si32": 2.62}}]}}, {"charge": "0", "formation_energy_eV": {"r²SCAN": 2.57}, "higher_forms_without_the_electronic_search": {"r²SCAN": [{"eV_higher": 0.11, "net_spin_moment_mu_B": 0, "new_bonds_angstrom": {"Si1–Si6": 2.31, "Si1–Si218": 2.37, "Si11–N135": 1.78, "Si15–Si32": 2.46, "Si15–Si33": 2.47, "N135–Si194": 1.73}, "broken_bonds_angstrom": {"Si1–Si11": 2.95, "Si1–Si194": 2.85, "Si5–Si15": 4.35, "Si6–N135": 3.49, "N135–Si218": 3.26}}, {"eV_higher": 0.23, "net_spin_moment_mu_B": 0, "new_bonds_angstrom": {"Si1–Si6": 2.31, "Si1–Si218": 2.48, "Si6–Si13": 2.29, "Si6–Si33": 2.38, "Si11–N135": 1.79, "Si13–Si32": 2.47, "Si15–O238": 1.7, "N135–Si194": 1.74, "N152–Si209": 2.19}, "broken_bonds_angstrom": {"Si1–Si11": 2.99, "Si1–Si13": 3.73, "Si1–Si194": 3.01, "Si6–Si14": 3.44, "Si6–N135": 3.43, "Si6–O238": 3.18, "N135–Si218": 3.15}}, {"eV_higher": 0.28, "net_spin_moment_mu_B": 0, "new_bonds_angstrom": {"Si1–Si6": 2.31, "Si1–Si218": 2.38, "Si11–N135": 1.78, "Si13–Si32": 2.63, "N135–Si194": 1.74}, "broken_bonds_angstrom": {"Si1–Si11": 2.99, "Si1–Si194": 2.91, "Si6–N135": 3.56, "N135–Si218": 3.23}}, {"eV_higher": 0.62, "net_spin_moment_mu_B": 0}]}}, {"charge": "−1", "formation_energy_eV": {"r²SCAN": 3.05}, "higher_forms_without_the_electronic_search": {"r²SCAN": [{"eV_higher": 0.25, "net_spin_moment_mu_B": 1, "new_bonds_angstrom": {"Si1–Si6": 2.3, "Si1–Si218": 2.37, "Si11–N135": 1.78, "Si15–Si32": 2.45, "Si15–Si33": 2.47, "N135–Si194": 1.73}, "broken_bonds_angstrom": {"Si1–Si11": 2.95, "Si1–Si194": 2.85, "Si5–Si15": 3.93, "Si6–N135": 3.49, "N135–Si218": 3.26}}, {"eV_higher": 0.54, "net_spin_moment_mu_B": 1, "new_bonds_angstrom": {"Si1–Si6": 2.28, "Si1–Si218": 2.38, "Si6–Si33": 2.36, "Si11–N135": 1.79, "Si15–O238": 1.7, "N135–Si194": 1.74}, "broken_bonds_angstrom": {"Si1–Si11": 3.01, "Si1–Si194": 2.87, "Si6–N135": 3.46, "Si6–O238": 2.78, "N135–Si218": 3.26}}, {"eV_higher": 0.65, "net_spin_moment_mu_B": 1, "new_bonds_angstrom": {"Si15–Si32": 2.62}}]}}, {"charge": "−2", "formation_energy_eV": {"r²SCAN": 3.79}, "higher_forms_without_the_electronic_search": {"r²SCAN": [{"eV_higher": 0.89, "net_spin_moment_mu_B": 0, "new_bonds_angstrom": {"Si15–Si32": 2.57}}, {"eV_higher": 0.98, "net_spin_moment_mu_B": 0, "new_bonds_angstrom": {"Si1–Si6": 2.28, "Si1–Si218": 2.38, "Si6–Si33": 2.36, "Si11–N135": 1.79, "Si15–O238": 1.7, "N135–Si194": 1.74}, "broken_bonds_angstrom": {"Si1–Si11": 3.01, "Si1–Si194": 2.86, "Si6–N135": 3.46, "Si6–O238": 2.78, "N135–Si218": 3.26}}]}}], "charges_tried_and_not_held": {"r²SCAN": {"−3": "an electron lay in the stack's own empty states, wholly or in part", "−4": "an electron lay in the stack's own empty states, wholly or in part"}}, "agreement_of_the_functionals": {"formation_energies_of_one_sign": "5 of 5"}, "levels_in_a_second_code_eV": {"about": "Single points in VASP 6.6.1, at 600 eV in r²SCAN and 450 eV in HSE06, on the same structures, in the lowest of the spins tried and with no test of where the charge lies, with the same correction, and lined up with our DFT code's band edges by the middle of the clean cell's gap.", "r²SCAN": {"+2/+1": -0.61, "+1/0": 0.33, "0/−1": 0.47, "−1/−2": 0.75}}, "run_times": ["r²SCAN relaxation in our DFT code, 35 runs (243 to 244 atoms): 43 to 1,605 s each on 16 vCPUs (AMD EPYC, AMD EPYC 9755, Intel Xeon, Intel Xeon 6975P-C).", "search of the defect's forms with the learned potential PET-MAD, 2 runs (243 atoms): 262 to 974 s each on 16 vCPUs (AMD EPYC, Intel Xeon).", "r²SCAN single point with a search for lower states in our DFT code (244 atoms): 87 s on 16 vCPUs (AMD EPYC).", "r²SCAN rough single points on the proposed forms in our DFT code, 8 runs (243 atoms): 40 to 159 s each on 16 vCPUs (AMD EPYC, AMD EPYC 9755, Intel Xeon, Intel Xeon 6975P-C).", "relaxations with a learned potential, and not DFT, 10 runs (243 atoms): 4 to 15 s each on one shared H100.", "r²SCAN single point with a search for lower states in our DFT code, 9 runs (243 atoms): 11 to 24 s each on one H100.", "r²SCAN relaxation in our DFT code, 43 runs (243 to 244 atoms): 11 to 29 s each on one H100.", "HSE06 relaxation in our DFT code (244 atoms): 251 s on 16 vCPUs (AMD EPYC).", "HSE06 single point with a search for lower states in our DFT code (244 atoms): 364 s on 32 vCPUs (AMD EPYC).", "HSE06 relaxation in our DFT code, 18 runs (243 to 487 atoms): 15 to 65 s each on one H100.", "HSE06 single point with a search for lower states in our DFT code, 11 runs (243 atoms): 29 to 97 s each on one H100.", "HISS single point with a search for lower states in our DFT code, 5 runs (243 atoms): 44 to 72 s each on one H100.", "HISS single point with a search for lower states in our DFT code (244 atoms): 365 s on 32 vCPUs (AMD EPYC).", "TASK single point with a search for lower states in our DFT code, 5 runs (243 atoms): 10 to 26 s each on one H100.", "TASK single point with a search for lower states in our DFT code (244 atoms): 93 s on 16 vCPUs (AMD EPYC).", "HSE06 relaxation in our DFT code (488 atoms): 35 s on one H200."]}